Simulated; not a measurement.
{"formula": "La2CuAl", "space_group": "P2_1/m", "property": "plasma frequency and Fermi velocity", "method": {"name": "r²SCAN", "program": "The DFT code and BoltzTraP2 26.3.1", "known_error": "In our tests on 28 metals, its plasma frequencies missed the measured ones by 13% in the median and were mostly too high, most of all in the magnets Fe and FeSn, at 1.7 and 2.6 times the measured."}, "notes": ["BoltzTraP2 interpolated the bands from 1936 irreducible k-points. The sums over the Fermi surface are at 300 K, without spin–orbit coupling. The plasma frequency is Drude's, unscreened. All electrons are taken to have one mean free path λ, which isn't calculated. Correlations that make electrons heavier are left out."], "structure": {"cell": {"a": 5.496, "b": 4.479, "c": 8.821, "beta": 97.12}, "sites": [["La", "2e", 0.2238, 0.25, 0.4395], ["La", "2e", 0.7333, 0.25, 0.908], ["Cu", "2e", 0.1819, 0.25, 0.7853], ["Al", "2e", 0.6895, 0.25, 0.2634]], "relaxed_in": "r²SCAN", "starting_structure": "a calculated one from the Alexandria database"}, "values": {"plasma_frequency_eV": 2.6, "rms_fermi_velocity_1e5_m_per_s": 3.67, "resistivity_times_mean_free_path_1e-16_ohm_m2": 27.9, "lowest_plasma_frequency_eV": 2.21, "highest_plasma_frequency_eV": 2.83, "resistivity_times_mean_free_path_along_best_axis_1e-16_ohm_m2": 23.3, "resistivity_times_mean_free_path_along_worst_axis_1e-16_ohm_m2": 38.3}, "ground_state": {"method": "r²SCAN", "program": "dft", "energy_above_hull_meV_per_atom": 27, "magnetic_order": "none"}, "notes_on_the_results": {"notes": ["The plasma frequency is 2.83 eV along b, 2.71 at 6° from a and 2.21 at 6° from the normal to the ab plane, with a root mean square of 2.60. On their own k-mesh, these sums have 0.52 states per eV and atom at the Fermi level.", "The resistivity times λ is 23.3 × 10⁻¹⁶ Ω m² along b, 26.0 at 4° from a and 38.3 at 4° from the normal to the ab plane, with a harmonic mean of 27.9."]}, "run_times": {"this_property": ["r²SCAN single point with band energies, 8 runs (8 atoms, 210 k-points): from 8 s (bands at 279 k-points) to 26 s (bands at 968 k-points) on 16 vCPUs (AMD EPYC), summing to 2.3 min.", "BoltzTraP2, band interpolation and Boltzmann transport, 4 runs (8 atoms): from 3 s (7 bands, 104 irreducible k-points) to 19 s (8 bands, 1,936 irreducible k-points) on 4 vCPUs (AMD EPYC), summing to 30 s.", "Together these used 39 vCPU-minutes."]}}